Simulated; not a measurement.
{"formula": "MgAl2B28", "space_group": "Cm", "property": "effective masses", "method": {"name": "r²SCAN without spin–orbit coupling or phonons, as the bare bands' conductivity masses, averaged over each edge's carriers at 300 K", "program": "The DFT code and BoltzTraP2 26.3.1"}, "notes": ["A carrier's mass is the harmonic mean over directions.", "The distance to the next band is the least at one k-point, among the states within 0.1 eV of the edge.", "Coordinates of k are in the reciprocal axes of the conventional cell."], "caution": "Some of these results are doubtful; see the notes after them.", "values": {"electron_mass_mₑ": 0.8, "electron_masses_by_direction_mₑ": {"along b": 0.42, "at 3° from the normal to the ab plane": 0.85, "at 3° from a": 5.0}, "electron_density_of_states_mass_mₑ": 1.8, "effective_density_of_conduction_states_at_300_K_per_cm3": 5.9e+19, "conduction_bottom_at": "near k = (0.74, 0, −0.41)", "distance_to_the_next_conduction_band_eV": 1.13, "hole_mass_mₑ": 0.83, "hole_masses_by_direction_mₑ": {"along b": 0.58, "at 19° from the normal to the ab plane": 0.64, "at 19° from a": 2.9}, "hole_density_of_states_mass_mₑ": 1.5, "effective_density_of_valence_states_at_300_K_per_cm3": 4.5e+19, "valence_top_at": "near k = (0.26, 1, −0.13)", "distance_to_the_next_valence_band_eV": 0.33}, "structure": {"cell": {"a": 9.918, "b": 10.233, "c": 5.872, "beta": 125.71}, "sites": [["Mg", "2a", -0.0054, 0, 0.057], ["Al", "2a", 0.2738, 0, 0.9221], ["Al", "2a", 0.6108, 0, 0.8581], ["B", "4b", 0.0265, 0.1851, 0.3717], ["B", "4b", 0.0249, 0.1848, 0.6799], ["B", "4b", 0.0402, 0.3356, 0.5395], ["B", "4b", 0.1862, 0.3383, 0.1933], ["B", "4b", 0.1984, 0.1873, 0.3572], ["B", "4b", 0.1991, 0.1881, 0.0457], ["B", "4b", 0.2401, 0.403, 0.7378], ["B", "4b", 0.3143, 0.3324, 0.5666], ["B", "4b", 0.3161, 0.3302, 0.0692], ["B", "4b", 0.3382, 0.0852, 0.341], ["B", "4b", 0.3862, 0.417, 0.3889], ["B", "4b", 0.4064, 0.172, 0.6575], ["B", "4b", 0.4131, 0.1737, 0.1679], ["B", "4b", 0.4807, 0.0996, 0.9814]], "relaxed_in": "r²SCAN", "starting_structure": "a calculated one from the Materials Project"}, "ground_state": {"method": "r²SCAN", "program": "dft", "energy_above_hull_meV_per_atom": 22, "magnetic_order": "none"}, "notes_on_the_results": {"notes": ["HSE06 puts the conduction bottom at zone-boundary point k = (1, 0, −0.5), so the electrons' masses may differ from these.", "The gap of these bands, 0.61 eV, is well under HSE06's with spin–orbit coupling, 1.04, so their edges may be other states than the real ones, or have other shapes.", "The remaining notes are on the crystal's structure and ground state.", "The crystal's relaxation moved far from the starting structure.", "The crystal lies 22 meV per atom above another structure of this formula, one from the Materials Project in space group P1.", "At its size, the gap in r²SCAN is typically 20 to 40% too narrow, by our tests, and can be under half the real one."], "on_the_method": {"known_error": "These bands' gap is far from HSE06's, which our tests don't cover, and a light band's mass can then be off by a factor of two or more."}}, "run_times": {"this_property": ["r²SCAN single point with band energies, 7 runs (31 atoms, 100 k-points): from 10 s (bands at 2 k-points) to 32 s (bands at 289 k-points) on 16 vCPUs (AMD EPYC), summing to 2.6 min.", "BoltzTraP2, band interpolation and Boltzmann transport (31 atoms, 3 bands, 613 irreducible k-points): 29 s on 4 vCPUs (AMD EPYC).", "Together these used 44 vCPU-minutes."]}}